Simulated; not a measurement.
{"series": "the step the O vacancy + H₂ → 2 H on its cations, at the O vacancy of amorphous Al₂O₃ in a stack of amorphous Al₂O₃ on amorphous In₃GaZn₂O₈, by its depth at interface 2, amorphous In₃GaZn₂O₈ over amorphous Al₂O₃", "what_changes": "its depth, and with it the local bonds and strain, which differ from site to site", "about": "These values are gathered from the members' own records, and the series may have further members that aren't given here. A pair of members is compared in the methods that have both. The methods disagree on it if two put it in opposite orders, each by more than any stated margin, and it's otherwise too close to tell if one is within that margin. Signs are counted likewise. A percentage is null where the mean size is within the margin. Agreement between methods doesn't show that they're right.", "quantities": [{"quantity": "the barrier from the start, in eV", "methods_and_checks": ["Plane-wave PAW DFT, with waves that fade out about a cutoff of 510 eV and end at 561, the one k-point (¼, ¼, ¼) and 0.01 eV of Gaussian smearing. A learned potential proposed each route, and r²SCAN and HSE06 each relaxed its ends and its elastic band, unless a member's note says otherwise. The other hybrids are single points on HSE06's path, and the other functionals on r²SCAN's. Each member has its own lowest route, so the partner atoms can differ, as well as what the series changes. A route has a start and an end. Each is this route's own local minimum, with the reactants or the products side by side, and their lowest form can lie well under it. A site alone was relaxed once from the clean stack's structure, with no search for lower forms. Against 10 measured activation energies of H₂'s reaction with dangling bonds and of the H's loss, with zero-point terms, HSE06 was 0.35 eV off on average (16% of their size). That missed our marks, but beat predicting no change between like cases. The others' mean misses were: HISS 0.36 eV (17%), r²SCAN 0.39 eV (18%). At the Si and Ge of a channel, its barriers counted from H₂ in the gas were on average 0.33 eV too low (21%), and its energies to free an H atom 0.48 eV too high (18%). Some of the measured barriers count from H₂ dissolved in the oxide, which could move that first error by 0.1 eV (6%) either way. Those are all in Si, SiGe, SiC or SiO₂, and no other material's, passivant's or step's energy was checked."], "members": [{"member": "at a depth of 0.4 Å (O214, which was bonded to two Al and one In)", "note": "In HSE06 and r²SCAN the program warned that an end may lie above its minimum, which would make the barrier from it too low. In HSE06 the path passes a well of at least 0.67 eV, so it is more than one step, and only one of its tops was climbed. In HSE06 the path dips at least 0.67 eV under its start on that side of the top, so the barrier from that dip is higher. In HSE06 and r²SCAN the path dips at least 0.19 eV under its end on that side of the top, so the barrier from that dip is higher. In r²SCAN the path passes a well of at least 0.89 eV, so it is more than one step, and only one of its tops was climbed. In r²SCAN the path dips at least 0.89 eV under its start on that side of the top, so the barrier from that dip is higher. The two paths differ in whether In26–O76, O89–Al143, In28–O94 and Al177–H272 change, so some of the functionals' spread may come from that.", "HSE06": 1.02, "r²SCAN": 0.85, "r²SCAN+rVV10": 0.83, "RPBE": 0.78}, {"member": "at a depth of 1.4 Å (O194, which was bonded to three Al)", "note": "In r²SCAN another route's start, with the reactants placed otherwise, lies 0.22 eV under this one's, so the barrier from there is that much higher.", "HSE06": 0.8, "HISS": 0.88, "r²SCAN": 0.68, "r²SCAN+rVV10": 0.67, "RPBE": 0.76}, {"member": "at a depth of 5.1 Å (O234, which was bonded to three Al)", "note": "The two paths differ in whether O139–Al141 changes, so some of the functionals' spread may come from that.", "HSE06": 0.94, "HISS": 1.01, "r²SCAN": 0.9, "r²SCAN+rVV10": 0.92, "RPBE": 0.97}]}, {"quantity": "the reverse barrier, in eV", "methods_and_checks": ["Plane-wave PAW DFT, with waves that fade out about a cutoff of 510 eV and end at 561, the one k-point (¼, ¼, ¼) and 0.01 eV of Gaussian smearing. A learned potential proposed each route, and r²SCAN and HSE06 each relaxed its ends and its elastic band, unless a member's note says otherwise. The other hybrids are single points on HSE06's path, and the other functionals on r²SCAN's. Each member has its own lowest route, so the partner atoms can differ, as well as what the series changes. A route has a start and an end. Each is this route's own local minimum, with the reactants or the products side by side, and their lowest form can lie well under it. A site alone was relaxed once from the clean stack's structure, with no search for lower forms. Against 10 measured activation energies of H₂'s reaction with dangling bonds and of the H's loss, with zero-point terms, HSE06 was 0.35 eV off on average (16% of their size). That missed our marks, but beat predicting no change between like cases. The others' mean misses were: HISS 0.36 eV (17%), r²SCAN 0.39 eV (18%). At the Si and Ge of a channel, its barriers counted from H₂ in the gas were on average 0.33 eV too low (21%), and its energies to free an H atom 0.48 eV too high (18%). Some of the measured barriers count from H₂ dissolved in the oxide, which could move that first error by 0.1 eV (6%) either way. Those are all in Si, SiGe, SiC or SiO₂, and no other material's, passivant's or step's energy was checked."], "members": [{"member": "at a depth of 0.4 Å (O214, which was bonded to two Al and one In)", "note": "In HSE06 and r²SCAN the program warned that an end may lie above its minimum, which would make the barrier from it too low. In HSE06 the path passes a well of at least 0.67 eV, so it is more than one step, and only one of its tops was climbed. In HSE06 the path dips at least 0.67 eV under its start on that side of the top, so the barrier from that dip is higher. In HSE06 and r²SCAN the path dips at least 0.19 eV under its end on that side of the top, so the barrier from that dip is higher. In r²SCAN the path passes a well of at least 0.89 eV, so it is more than one step, and only one of its tops was climbed. In r²SCAN the path dips at least 0.89 eV under its start on that side of the top, so the barrier from that dip is higher. The two paths differ in whether In26–O76, O89–Al143, In28–O94 and Al177–H272 change, so some of the functionals' spread may come from that.", "HSE06": 1.11, "HISS": 1.52, "r²SCAN": 0.89, "r²SCAN+rVV10": 0.85, "RPBE": 0.78}, {"member": "at a depth of 1.4 Å (O194, which was bonded to three Al)", "note": "In r²SCAN another route's start, with the reactants placed otherwise, lies 0.22 eV under this one's, so the barrier from there is that much higher.", "HSE06": 2.26, "HISS": 2.51, "r²SCAN": 2.29, "r²SCAN+rVV10": 2.26, "RPBE": 2.04}, {"member": "at a depth of 5.1 Å (O234, which was bonded to three Al)", "note": "The two paths differ in whether O139–Al141 changes, so some of the functionals' spread may come from that.", "HISS": 1.85, "r²SCAN": 1.6, "r²SCAN+rVV10": 1.57, "RPBE": 1.33}]}, {"quantity": "the reaction energy, in eV", "methods_and_checks": ["Plane-wave PAW DFT, with waves that fade out about a cutoff of 510 eV and end at 561, the one k-point (¼, ¼, ¼) and 0.01 eV of Gaussian smearing. A learned potential proposed each route, and r²SCAN and HSE06 each relaxed its ends and its elastic band, unless a member's note says otherwise. The other hybrids are single points on HSE06's path, and the other functionals on r²SCAN's. Each member has its own lowest route, so the partner atoms can differ, as well as what the series changes. A route has a start and an end. Each is this route's own local minimum, with the reactants or the products side by side, and their lowest form can lie well under it. A site alone was relaxed once from the clean stack's structure, with no search for lower forms. Against 10 measured activation energies of H₂'s reaction with dangling bonds and of the H's loss, with zero-point terms, HSE06 was 0.35 eV off on average (16% of their size). That missed our marks, but beat predicting no change between like cases. The others' mean misses were: HISS 0.36 eV (17%), r²SCAN 0.39 eV (18%). At the Si and Ge of a channel, its barriers counted from H₂ in the gas were on average 0.33 eV too low (21%), and its energies to free an H atom 0.48 eV too high (18%). Some of the measured barriers count from H₂ dissolved in the oxide, which could move that first error by 0.1 eV (6%) either way. Those are all in Si, SiGe, SiC or SiO₂, and no other material's, passivant's or step's energy was checked."], "members": [{"member": "at a depth of 0.4 Å (O214, which was bonded to two Al and one In)", "note": "In HSE06 and r²SCAN the program warned that an end may lie above its minimum, which would make the barrier from it too low. In HSE06 the path passes a well of at least 0.67 eV, so it is more than one step, and only one of its tops was climbed. In HSE06 the path dips at least 0.67 eV under its start on that side of the top, so the barrier from that dip is higher. In HSE06 and r²SCAN the path dips at least 0.19 eV under its end on that side of the top, so the barrier from that dip is higher. In r²SCAN the path passes a well of at least 0.89 eV, so it is more than one step, and only one of its tops was climbed. In r²SCAN the path dips at least 0.89 eV under its start on that side of the top, so the barrier from that dip is higher. The two paths differ in whether In26–O76, O89–Al143, In28–O94 and Al177–H272 change, so some of the functionals' spread may come from that.", "HSE06": -0.09, "HISS": -0.22, "r²SCAN": -0.04, "r²SCAN+rVV10": -0.02, "RPBE": 0.0}, {"member": "at a depth of 1.4 Å (O194, which was bonded to three Al)", "note": "In r²SCAN another route's start, with the reactants placed otherwise, lies 0.22 eV under this one's, so the barrier from there is that much higher.", "HSE06": -1.46, "HISS": -1.64, "r²SCAN+rVV10": -1.6, "RPBE": -1.28}, {"member": "at a depth of 5.1 Å (O234, which was bonded to three Al)", "note": "The two paths differ in whether O139–Al141 changes, so some of the functionals' spread may come from that.", "HSE06": -0.68, "HISS": -0.84, "r²SCAN": -0.69, "r²SCAN+rVV10": -0.64, "RPBE": -0.35}]}, {"quantity": "the top's height over the separated reactants, with the site neutral, any molecule in the gas and any carrier at the band edge of amorphous In₃GaZn₂O₈, in eV", "methods_and_checks": ["Plane-wave PAW DFT, with waves that fade out about a cutoff of 510 eV and end at 561, the one k-point (¼, ¼, ¼) and 0.01 eV of Gaussian smearing. A learned potential proposed each route, and r²SCAN and HSE06 each relaxed its ends and its elastic band, unless a member's note says otherwise. The other hybrids are single points on HSE06's path, and the other functionals on r²SCAN's. Each member has its own lowest route, so the partner atoms can differ, as well as what the series changes. A route has a start and an end. Each is this route's own local minimum, with the reactants or the products side by side, and their lowest form can lie well under it. A site alone was relaxed once from the clean stack's structure, with no search for lower forms. Against 10 measured activation energies of H₂'s reaction with dangling bonds and of the H's loss, with zero-point terms, HSE06 was 0.35 eV off on average (16% of their size). That missed our marks, but beat predicting no change between like cases. The others' mean misses were: HISS 0.36 eV (17%), r²SCAN 0.39 eV (18%). At the Si and Ge of a channel, its barriers counted from H₂ in the gas were on average 0.33 eV too low (21%), and its energies to free an H atom 0.48 eV too high (18%). Some of the measured barriers count from H₂ dissolved in the oxide, which could move that first error by 0.1 eV (6%) either way. Those are all in Si, SiGe, SiC or SiO₂, and no other material's, passivant's or step's energy was checked."], "members": [{"member": "at a depth of 1.4 Å (O194, which was bonded to three Al)", "note": "In r²SCAN another route's start, with the reactants placed otherwise, lies 0.22 eV under this one's, so the barrier from there is that much higher."}, {"member": "at a depth of 5.1 Å (O234, which was bonded to three Al)", "note": "The two paths differ in whether O139–Al141 changes, so some of the functionals' spread may come from that."}]}]}